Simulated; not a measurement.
{"formula": "InAl3As4", "space_group": "P-43m", "property": "a dopant's or impurity's charge states, levels and formation energy", "of": {"defect": "interstitial Mo"}, "series": ["Guests between the atoms in InAl3As4 (P-43m)", "Mo between the atoms in different crystals"], "results": {"r²SCAN": {"method": {"name": "r²SCAN supercell at one k-point, searched from several starting structures in PBEsol, corrected for its size, and set against HSE06's band edges, with the energies of the states that are stable or nearly so from a larger supercell of 96 atoms", "program": "VASP 6.6.1 for the supercells and the alignment of the band edges, and our DFT code for the host's permittivities, gap in HSE06 and competing phases, with our own scripts for the search, the relaxations and the size correction", "known_error": "As it's run here, against 10 measured levels of interstitials (all in Si or Ge), this method was 0.08 eV off on average, or 7% of the gap (18% at worst), where guessing mid-gap is 27% off. Any that it didn't find in the gap (2) count as at its edge. That passed our mark. As it's run here, against 33 measured levels of 4d and 5d metals on a site (21 in Si or Ge), this method was 0.18 eV off on average, or 14% of the gap (35% at worst), and mostly too high, where guessing mid-gap is 26% off. Any that it didn't find in the gap (5) count as at its edge. That passed our mark. The tests of the method as it's run here weren't blind: the calculation, and our rules for which values count, were refined after results on those cases had been seen, though nothing was fitted to them. Formation energies were checked only for 8 interstitial 3d metals in Si, and were 0.43 eV (16%) from measured ones on average, and mostly too low.", "formation_energies": "They are VASP's, all lowered by 0.02 eV, which is our DFT code's difference from it on single points at a charge of 0, each with its own elements. That is because VASP's PAW files here are lighter."}, "values": {"host_band_gap_in_HSE06_eV": 2.15, "stable_charges": [3, 2, 1, 0], "further_charges_may_be_stable": true, "transition_levels": [{"charges": "+3/+2", "above_valence_band_eV": 0.04, "below_conduction_band_eV": 2.11}, {"charges": "+2/+1", "above_valence_band_eV": 0.5, "below_conduction_band_eV": 1.65}, {"charges": "+1/0", "above_valence_band_eV": 1.06, "below_conduction_band_eV": 1.09}], "formation_energy_with_fermi_level_at_valence_band_top_eV": {"+3": 1.88, "+2": 1.92, "+1": 2.42, "0": 3.48}, "formation_energy_with_fermi_level_in_mid_gap_eV": 3.48, "growth_for_these_energies": {"favours_the_defect": "most", "chemical_potentials_from_elements_at_0_K_eV": {"Mo": -0.12}, "in_equilibrium_with": ["the phases into which the crystal would decompose, in its place", "solid Mo₃Al from the Materials Project", "solid Mo₅As₄ from the Materials Project", "solid AlAs from the Materials Project"]}, "unpaired_electrons": {"+3": 3, "+2": 2, "+1": 1, "0": 0}, "capture_of_a_carrier": {"charge_before": 1, "captures": "electron", "zero_phonon_line_eV": 1.09, "relaxation_energy_eV": 0.15, "mean_phonon_energy_meV": 35, "huang_rhys_factor": 4.4, "classical_barrier_to_nonradiative_capture_eV": 1.44, "emission_peak_if_radiative_eV": 0.94, "emission_width_at_300_K_eV": 0.22}}, "bader_charges": {"method": "Bader's partition of r²SCAN's density in our DFT code, on VASP's structures and spins, in units of e. They are usually much smaller than formal charges.", "by_the_cell's_charge": {"+3": {"guest": 0.69, "nearest_neighbours": [{"element": "In", "count": 1, "mean_charge": 0.8, "in_the_perfect_crystal": 0.83}, {"element": "Al", "count": 3, "mean_charge": 2.08, "in_the_perfect_crystal": 2.09}, {"element": "As", "count": 6, "mean_charge": -1.62, "in_the_perfect_crystal": -1.78}]}, "+2": {"guest": 0.36, "nearest_neighbours": [{"element": "In", "count": 1, "mean_charge": 0.79, "in_the_perfect_crystal": 0.83}, {"element": "Al", "count": 3, "mean_charge": 2.09, "in_the_perfect_crystal": 2.09}, {"element": "As", "count": 6, "mean_charge": -1.66, "in_the_perfect_crystal": -1.78}]}, "+1": {"guest": 0.01, "nearest_neighbours": [{"element": "In", "count": 1, "mean_charge": 0.77, "in_the_perfect_crystal": 0.83}, {"element": "Al", "count": 3, "mean_charge": 2.1, "in_the_perfect_crystal": 2.09}, {"element": "As", "count": 6, "mean_charge": -1.69, "in_the_perfect_crystal": -1.78}]}, "0": {"guest": -0.28, "nearest_neighbours": [{"element": "In", "count": 1, "mean_charge": 0.74, "in_the_perfect_crystal": 0.83}, {"element": "Al", "count": 3, "mean_charge": 2.11, "in_the_perfect_crystal": 2.09}, {"element": "As", "count": 6, "mean_charge": -1.73, "in_the_perfect_crystal": -1.78}]}}}, "second_code": {"method": "Our DFT code repeated the stable states in r²SCAN as single points on VASP's structures and spins, with its own PAW files and its own energies of the elements. It then searched each for a lower electronic state, with the spin free and the atoms held. The structures, the band edges, any change in a larger supercell and any hydrogen-like estimate are taken from the first calculation, so those aren't checked.", "levels_above_valence_band": {"(+3/+2)": {"VASP_eV": 0.04, "dft_eV": 0.05, "difference_as_percent_of_the_gap": 0.5}, "(+2/+1)": {"VASP_eV": 0.5, "dft_eV": 0.5, "difference_as_percent_of_the_gap": 0.1}, "(+1/0)": {"VASP_eV": 1.06, "dft_eV": 1.07, "difference_as_percent_of_the_gap": 0.5}}, "formation_energy_from_the_elements_in_mid_gap": {"VASP_eV": 3.38, "dft_eV": 3.36, "difference_as_percent": -0.6}, "search_by_charge": {"+3": "It found no state more than 0.05 eV lower.", "+2": "It found no state more than 0.05 eV lower.", "+1": "It found no state more than 0.05 eV lower.", "0": "It found no state more than 0.05 eV lower."}}, "g0w0": {"method": "Our DFT code ran G₀W₀ from r²SCAN, without spin–orbit coupling, on the host's own cell, with a k-mesh of 3×3×3, and on the defect's closed shells, with the supercell's 48 sites and one k-point. A closed shell's quasiparticle gives the level with the atoms held, and our own code corrects that for the cell's size, taking its charge as a point. VASP's energy of the relaxation that follows is added where an electron leaves, and subtracted where one arrives. A level that takes several electrons at once is the mean of its steps. These levels weren't converged in the cell's size or checked against measurements, and a d or f level can depend strongly on the functional from which G₀W₀ starts.", "host's_gap_eV": 2.34, "levels": {"(+1/0)": {"r²SCAN's_level_as_percent_of_HSE06's_gap": 49, "G₀W₀'s_level_above_its_valence_band_eV": 1.11, "as_percent_of_its_gap": 48, "steps": [{"from_charge": 0, "to_charge": 1, "G₀W₀'s_level_with_the_atoms_held_eV": 0.97, "r²SCAN's_relaxation_energy_eV": 0.17, "change_in_a_larger_supercell_eV": -0.03}]}}}}, "HSE06": {"method": {"name": "HSE06 supercell at one k-point, with the atoms relaxed from where r²SCAN left them after a search in PBEsol, and corrected for its size, with r²SCAN's changes of energy in a larger supercell of 96 atoms", "program": "Our DFT code, after the semilocal runs in VASP 6.6.1, with our own scripts for the search, the relaxations and the size correction", "known_error": "As it's run here, against 9 measured levels of interstitials (all in Si or Ge), this method was 0.13 eV off on average, or 12% of the gap (28% at worst), where guessing mid-gap is 26% off. Any that it didn't find in the gap (2) count as at its edge. That missed our pass mark, since it lacked over a fifth of the levels. It gave no value for 1 more. As it's run here, against 33 measured levels of 4d and 5d metals on a site (21 in Si or Ge), this method was 0.12 eV off on average, or 10% of the gap (32% at worst), and mostly too high, where guessing mid-gap is 26% off. Any that it didn't find in the gap (6) count as at its edge. That passed our mark. The tests of the method as it's run here weren't blind: the calculation, and our rules for which values count, were refined after results on those cases had been seen, though nothing was fitted to them."}, "values": {"host_band_gap_eV": 2.15, "stable_charges": [2, 1, 0], "further_charges_may_be_stable": true, "transition_levels": [{"charges": "+2/+1", "above_valence_band_eV": 0.47, "below_conduction_band_eV": 1.68}, {"charges": "+1/0", "above_valence_band_eV": 1.08, "below_conduction_band_eV": 1.07}], "capture_of_a_carrier": {"charge_before": 0, "captures": "hole", "zero_phonon_line_eV": 1.08, "relaxation_energy_eV": 0.17, "mean_phonon_energy_meV": 34, "huang_rhys_factor": 5.0, "classical_barrier_to_nonradiative_capture_eV": 1.2, "emission_peak_if_radiative_eV": 0.91, "emission_width_at_300_K_eV": 0.24}}}, "DD-RSH-CAM": {"method": {"name": "DD-RSH-CAM supercell at one k-point, with the atoms relaxed from where r²SCAN left them after a search in PBEsol, and corrected for its size, with r²SCAN's changes of energy in a larger supercell of 96 atoms", "program": "Our DFT code, after the semilocal runs in VASP 6.6.1, with our own scripts for the search, the relaxations and the size correction", "known_error": "As it's run here, against 9 measured levels of interstitials (all in Si or Ge), this method was 0.23 eV off on average, or 20% of the gap (54% at worst), and mostly too high, where guessing mid-gap is 26% off. Any that it didn't find in the gap (2) count as at its edge. That missed our pass mark, since it lacked over a fifth of the levels. It gave no value for 1 more. As it's run here, against 31 measured levels of 4d and 5d metals on a site (21 in Si or Ge), this method was 0.17 eV off on average, or 13% of the gap (32% at worst), and mostly too high, where guessing mid-gap is 25% off. Any that it didn't find in the gap (6) count as at its edge. That passed our mark. It gave no value for 2 more. The tests of the method as it's run here weren't blind: the calculation, and our rules for which values count, were refined after results on those cases had been seen, though nothing was fitted to them."}, "values": {"host_band_gap_eV": 2.26, "stable_charges": [3, 2, 1, 0], "further_charges_may_be_stable": true, "transition_levels": [{"charges": "+3/+2", "above_valence_band_eV": 0.1, "below_conduction_band_eV": 2.16}, {"charges": "+2/+1", "above_valence_band_eV": 0.57, "below_conduction_band_eV": 1.69}, {"charges": "+1/0", "above_valence_band_eV": 1.16, "below_conduction_band_eV": 1.09}], "capture_of_a_carrier": {"charge_before": 0, "captures": "hole", "zero_phonon_line_eV": 1.16, "relaxation_energy_eV": 0.17, "mean_phonon_energy_meV": 34, "huang_rhys_factor": 4.9, "classical_barrier_to_nonradiative_capture_eV": 1.45, "emission_peak_if_radiative_eV": 0.99, "emission_width_at_300_K_eV": 0.24}}}}, "agreement": "The functionals r²SCAN, HSE06 and DD-RSH-CAM agree that this defect can turn positive (a donor level), but not on its charges: in r²SCAN and DD-RSH-CAM it is stable at a charge of +3, +2, +1 and 0; in HSE06 at +2, +1 and 0. A level counts here however deep it is, and needn't dope the crystal. Further charges may be stable in each. Of the levels that can be compared, (+2/+1) differs most: r²SCAN, HSE06 and DD-RSH-CAM put it 23%, 22% and 25% of the way up their gaps, and differ by 3% of the gap. These results aren't independent: the hybrids start from r²SCAN's structures and spins, or from each other's, and try no other charge, and r²SCAN takes HSE06's band edges.", "formation_energy_from_the_elements_in_mid_gap": {"about": "The guest comes from its element at 0 K, and any atom that it replaces returns to its own, so no compound limits their chemical potentials. The Fermi level is in the middle of HSE06's gap, and each method has its own lowest charge there. The elements have r²SCAN's structures and magnetic orders in each method, but for weak moments and moves worth under 0.05 eV, and any change that r²SCAN found in a larger supercell is added in each. Unless it's noted otherwise, the r²SCAN and rev-vdW-DF2 values are VASP's, shifted by our DFT code's difference from it on single points in r²SCAN. The HSE06 value comes from the same code and supercells as its levels, with no dispersion forces. The rev-vdW-DF2 value comes from single points in VASP on r²SCAN's structures and spins, at each charge within 0.5 eV of the lowest in r²SCAN. HSE06's and rev-vdW-DF2's formation energies haven't been checked against measurements. The charge in mid-gap is 0 in r²SCAN, +1 in HSE06, 0 in rev-vdW-DF2. HSE06's value rests on elemental Mo, and a hybrid is poorly suited to a metal with partly filled d bands.", "r²SCAN": {"program": "VASP, shifted towards our DFT code", "charge": 0, "energy_eV": 3.36}, "HSE06": {"program": "our DFT code", "charge": 1, "energy_eV": 3.19, "by_charge_with_fermi_level_at_valence_band_top_eV": {"+2": 1.64, "+1": 2.11, "0": 3.19}}, "rev-vdW-DF2": {"program": "VASP, shifted towards our DFT code", "charge": 0, "energy_eV": 3.39}, "agreement": {"on_the_sign": "they agree", "spread_eV": 0.2, "spread_as_percent_of_the_mean_size": 6}}, "explaining_quantities": {"about": "These are for the first supercell, and the charges that came out stable, except those whose energy is only an estimate. Each functional relaxes from the last one's structure, and stops once it's predicted to gain under 8 meV more (16 in r²SCAN, after its first step), so distances may be a few hundredths of an Å off its own minimum, or still the last one's. One k-point can split bonds that should be equal, by as much as 6% for a soft centre in a narrow gap, and so a splitting of that size doesn't show a real distortion. A guest's move off its site may be false too. Orbitals are Kohn–Sham ones at the supercell's one k-point, which misses the band edges, and count from that functional's own valence-band top with no correction for the cell's charge, so they aren't transition levels. The nearest atoms needn't all be bonded.", "host_band_edges_on_r²SCAN's_structure_with_the_mean_potentials_aligned": {"r²SCAN": {"valence_band_top_eV": 0.0, "conduction_band_bottom_eV": 1.87}, "HSE06": {"valence_band_top_eV": -0.21, "conduction_band_bottom_eV": 1.94}}, "host_static_permittivity_in_r²SCAN_principal_values": [11.2, 11.2, 11.2], "r²SCAN": {"moments_and_shares": "within VASP's atomic spheres", "by_charge": {"+3": {"nearest_atoms_Å": {"Al": [2.7, 2.72, 2.72], "As": [2.77, 2.77, 2.78, 2.88, 2.89, 2.89], "In": [2.85]}, "largest_move_of_a_host_atom_Å": 0.32, "the_cell's_moment_μB": 3, "moment_on_the_guest_μB": 2.24, "highest_filled_orbital": {"eV": -0.51, "percent_on_the_guest": 20}, "lowest_empty_orbital": {"eV": 0.67, "percent_on_the_guest": 76}}, "+2": {"nearest_atoms_Å": {"Al": [2.59, 2.68, 2.7], "As": [2.77, 2.79, 2.83, 2.86, 2.9, 2.95], "In": [2.82]}, "largest_move_of_a_host_atom_Å": 0.28, "the_cell's_moment_μB": 2, "moment_on_the_guest_μB": 1.48, "highest_filled_orbital": {"eV": 0.28, "percent_on_the_guest": 73}, "lowest_empty_orbital": {"eV": 0.89, "percent_on_the_guest": 75}}, "+1": {"nearest_atoms_Å": {"Al": [2.57, 2.61, 2.62], "In": [2.79], "As": [2.82, 2.82, 2.85, 2.89, 2.89, 2.96]}, "largest_move_of_a_host_atom_Å": 0.26, "the_cell's_moment_μB": 1, "moment_on_the_guest_μB": 0.73, "highest_filled_orbital": {"eV": 0.51, "percent_on_the_guest": 73}, "lowest_empty_orbital": {"eV": 1.2, "percent_on_the_guest": 72}}, "0": {"nearest_atoms_Å": {"Al": [2.55, 2.56, 2.56], "In": [2.73], "As": [2.82, 2.82, 2.82, 2.95, 2.96, 2.96]}, "largest_move_of_a_host_atom_Å": 0.19, "the_cell's_moment_μB": 0, "highest_filled_orbital": {"eV": 0.83, "percent_on_the_guest": 70}, "lowest_empty_orbital": {"eV": 2.3, "percent_on_the_guest": 17}}}}, "HSE06": {"moments_and_shares": "Hirshfeld's and Voronoi's, in our DFT code", "by_charge": {"+2": {"nearest_atoms_Å": {"Al": [2.6, 2.69, 2.73], "As": [2.75, 2.77, 2.82, 2.84, 2.88, 2.92], "In": [2.83]}, "largest_move_of_a_host_atom_Å": 0.3, "the_cell's_moment_μB": 2, "moment_on_the_guest_μB": 1.48, "highest_filled_orbital": {"eV": 0.06, "percent_on_the_guest": 48}, "lowest_empty_orbital": {"eV": 1.41, "percent_on_the_guest": 46}}, "+1": {"nearest_atoms_Å": {"Al": [2.57, 2.62, 2.62], "As": [2.81, 2.81, 2.83, 2.86, 2.87, 2.93], "In": [2.82]}, "largest_move_of_a_host_atom_Å": 0.28, "the_cell's_moment_μB": 1, "moment_on_the_guest_μB": 0.72, "highest_filled_orbital": {"eV": 0.37, "percent_on_the_guest": 48}, "lowest_empty_orbital": {"eV": 1.75, "percent_on_the_guest": 45}}, "0": {"nearest_atoms_Å": {"Al": [2.55, 2.56, 2.56], "In": [2.75], "As": [2.81, 2.81, 2.82, 2.94, 2.94, 2.95]}, "largest_move_of_a_host_atom_Å": 0.19, "the_cell's_moment_μB": 0, "highest_filled_orbital": {"eV": 0.74, "percent_on_the_guest": 46}, "lowest_empty_orbital": {"eV": 2.6, "percent_on_the_guest": 4}}}}, "DD-RSH-CAM": {"moments_and_shares": "Hirshfeld's and Voronoi's, in our DFT code", "by_charge": {"+3": {"nearest_atoms_Å": {"Al": [2.73, 2.75, 2.75], "As": [2.75, 2.75, 2.75, 2.86, 2.86, 2.86], "In": [2.87]}, "largest_move_of_a_host_atom_Å": 0.34, "the_cell's_moment_μB": 3, "moment_on_the_guest_μB": 2.35, "highest_filled_orbital": {"eV": -0.59, "percent_on_the_guest": 3}, "lowest_empty_orbital": {"eV": 1.4, "percent_on_the_guest": 46}}, "+2": {"nearest_atoms_Å": {"Al": [2.6, 2.7, 2.73], "As": [2.75, 2.76, 2.81, 2.84, 2.88, 2.92], "In": [2.85]}, "largest_move_of_a_host_atom_Å": 0.31, "the_cell's_moment_μB": 2, "moment_on_the_guest_μB": 1.54, "highest_filled_orbital": {"eV": 0.03, "percent_on_the_guest": 48}, "lowest_empty_orbital": {"eV": 1.63, "percent_on_the_guest": 43}}, "+1": {"nearest_atoms_Å": {"Al": [2.57, 2.62, 2.62], "As": [2.81, 2.81, 2.83, 2.86, 2.87, 2.93], "In": [2.83]}, "largest_move_of_a_host_atom_Å": 0.29, "the_cell's_moment_μB": 1, "moment_on_the_guest_μB": 0.76, "highest_filled_orbital": {"eV": 0.31, "percent_on_the_guest": 46}, "lowest_empty_orbital": {"eV": 1.94, "percent_on_the_guest": 42}}, "0": {"nearest_atoms_Å": {"Al": [2.55, 2.56, 2.56], "In": [2.76], "As": [2.81, 2.81, 2.81, 2.94, 2.94, 2.95]}, "largest_move_of_a_host_atom_Å": 0.21, "the_cell's_moment_μB": 0, "highest_filled_orbital": {"eV": 0.66, "percent_on_the_guest": 46}, "lowest_empty_orbital": {"eV": 2.69, "percent_on_the_guest": 4}}}}}, "structure": {"host": {"relaxed_in": "r²SCAN", "relaxed_by": "our DFT code", "cell": {"a": 5.781}, "sites": [["In", "1a", 0, 0, 0], ["Al", "3c", 0, 0.5, 0.5], ["As", "4e", 0.2605, 0.2605, 0.2605]], "starting_structure": "an ordered model of a disordered alloy, made by putting other elements into a structure from the Materials Project or the Crystallography Open Database and relaxing it with the learned potential PET-OMat"}, "defect_in_r²SCAN": {"supercell_vectors_Å": [[-5.781, -5.781, 5.781], [-5.781, 5.781, 5.781], [-5.781, 0.0, -11.561]], "the_16_nearest_atoms_from_the_guest_by_charge_Å": {"+3": [["Al", -1.54, -1.58, 1.56], ["Al", -1.57, 1.56, -1.58], ["Al", 1.6, 1.56, 1.56], ["As", -2.77, 0.01, 0.02], ["As", -0.03, 2.77, 0.02], ["As", 0.01, 0.02, 2.78], ["In", 1.64, -1.64, -1.65], ["As", 2.88, 0.03, 0.05], ["As", -0.08, 0.04, -2.89], ["As", -0.04, -2.89, 0.04], ["As", -2.69, 2.71, 2.69], ["Al", -1.41, 1.41, 4.33], ["Al", -4.34, 1.42, 1.41], ["Al", -1.42, 4.35, 1.4], ["Al", 1.45, 1.41, -4.35], ["Al", -1.46, -4.32, -1.48]], "+2": [["Al", -1.44, -1.54, 1.51], ["Al", 1.53, 1.54, 1.57], ["Al", -1.54, 1.56, -1.59], ["As", -2.77, 0.04, 0.0], ["As", -0.02, 2.79, 0.02], ["In", 1.59, -1.66, -1.63], ["As", 0.01, 0.04, 2.83], ["As", 2.86, 0.05, 0.04], ["As", -0.06, 0.05, -2.9], ["As", -0.04, -2.95, 0.03], ["As", -2.71, 2.72, 2.7], ["Al", -4.32, 1.41, 1.4], ["Al", -1.4, 4.34, 1.4], ["Al", 4.31, -1.47, 1.44], ["Al", -1.41, 1.42, 4.34], ["Al", 4.34, 1.42, -1.46]], "+1": [["Al", -1.46, -1.52, 1.47], ["Al", -1.51, 1.54, -1.48], ["Al", 1.5, 1.54, 1.5], ["In", 1.59, -1.65, -1.6], ["As", -2.82, 0.03, 0.03], ["As", 0.0, 0.04, 2.82], ["As", -0.03, 2.85, 0.03], ["As", -0.06, 0.04, -2.89], ["As", 2.89, 0.04, 0.03], ["As", -0.03, -2.96, 0.03], ["As", -2.72, 2.73, 2.72], ["Al", -1.4, 1.42, 4.32], ["Al", -4.33, 1.42, 1.4], ["Al", 1.45, 1.42, -4.32], ["Al", 4.31, -1.47, 1.42], ["Al", 4.33, 1.43, -1.45]], "0": [["Al", -1.46, -1.49, 1.47], ["Al", -1.47, 1.47, -1.5], ["Al", 1.51, 1.47, 1.47], ["In", 1.57, -1.57, -1.58], ["As", -0.04, 2.82, 0.04], ["As", -2.82, 0.04, 0.05], ["As", -0.02, 0.04, 2.82], ["As", -0.05, -2.95, 0.05], ["As", -0.07, 0.05, -2.96], ["As", 2.96, 0.05, 0.05], ["Al", -1.41, 1.41, 4.32], ["As", -2.75, 2.76, 2.74], ["Al", -4.33, 1.42, 1.41], ["In", -4.29, -1.49, -1.47], ["Al", -1.41, 4.34, 1.4], ["In", 1.47, 4.31, -1.47]]}}}, "notes": {"on all the methods": ["Charges from +6 to 0 were calculated, in a supercell of 48 atoms whose images lie 10.0 Å apart. There, at one mean-value k-point, away from Γ, VASP relaxed 150 defect structures with PBEsol, and then, with r²SCAN, the best at each charge that the defect held. A relaxation stops, often at its first step in the second functional, once it is predicted to gain under 4 meV more in the first or 8 meV in the second (16 after its first step), and that gain is counted. One that runs out of steps may have up to 50 meV left. The size correction (after Kumagai and Oba) uses a static permittivity of 11.2. Of the structures in PBEsol, 96 began from random places, at charges of +3, +2, +1 and 0. An earlier best structure at each such charge was also relaxed further in PBEsol, towards a tolerance of 0.2 meV. Where PBEsol left other forms near the best there, the lowest few were relaxed in r²SCAN too. Last, three in PBEsol began from the best structure of a nearby charge. That stage found no clearly lower state that is counted.", "Only its likeliest places and some random ones were calculated, so a lower one may have been missed.", "A guest that takes a host atom's site, and leaves that atom between the others, can count as this defect too, but the search often misses such forms. The values aren't compared with those of the two as separate defects, which may cost less.", "Only the nearest neighbours are listed, so longer bonds may be left out.", "Every value leaves out spin–orbit coupling, which in r²SCAN narrows the host's gap by 0.10 eV (5%).", "The host was relaxed with its symmetry kept. On a coarser k-mesh that both codes took, VASP's gap with the supercell's PAW files differs from our DFT code's in HSE06 by +0.001 eV (+0.0%), and in DD-RSH-CAM by +0.015 eV (+0.7%).", "DD-RSH-CAM's share of exact exchange comes from the electronic permittivity in r²SCAN, and wasn't made self-consistent. Fitted to the screening in the random-phase approximation on r²SCAN's bands, its inverse range is 1.19 Å⁻¹.", "The search can still miss a lower structure. In 91 settled defects of a random sample, twelve further random starting structures at each charge that they held lowered the least energy at some Fermi level by over 0.1 eV in 11, in r²SCAN's first supercell. The median of those falls was 0.4 eV (17% of the gap), and the largest 1.9 eV. Counting unstable charges too, 27 of 424 states fell by over 0.1 eV. This record's search had one more round than was tested there, and how often that still misses a structure wasn't measured.", "To scale any error here, 0.1 eV is 4.6% of this crystal's gap in HSE06. The tests and other runs of ours that the methods' notes cite mostly used earlier builds of the programs."], "on r²SCAN": ["Aligned by the mean electrostatic potential, HSE06's valence-band top lies 0.21 eV below r²SCAN's, and its conduction-band bottom 0.07 eV above r²SCAN's, whose gap is 1.87 eV with the supercell's settings. Unless it is said below, a deep level stays put while those edges move, so its depth changes by that edge's shift.", "With r²SCAN, VASP also relaxed the states that are stable or nearly so in a larger supercell, of 96 atoms whose images lie 14.2 Å apart, and corrected them likewise. That changed their energies by +0.05 eV at +3, +0.08 eV at +2, +0.06 eV at +1 and +0.04 eV at 0. The results include those changes, while the structures and the relaxation that follows a capture are the first cell's. Any other charge takes the change of the nearest one that was repeated. Counting from the valence-band top, the first cell alone gave (+3/+2) at 0.01 eV; (+2/+1) at 0.52 eV; (+1/0) at 1.09 eV.", "At a charge of +3, with three unpaired electrons and 89% of the atoms' spin on one Mo, it has 3 Al at 2.72 Å, 6 As at 2.77 to 2.89 Å and 1 In at 2.85 Å. At a charge of +2, with two unpaired electrons and 88% of the atoms' spin on one Mo, it has 3 Al at 2.59 to 2.70 Å, 6 As at 2.77 to 2.95 Å and 1 In at 2.82 Å. At a charge of +1, with one unpaired electron and 86% of the atoms' spin on one Mo, it has 3 Al at 2.57 to 2.62 Å, 1 In at 2.79 Å and 6 As at 2.82 to 2.96 Å. At a charge of 0, it has 3 Al at 2.56 Å, 1 In at 2.73 Å and 6 As at 2.82 to 2.96 Å.", "These energies put the crystal 11 meV per atom above its competing phases of other formulas, which is within the functional's error, so it is taken as level with them, which narrows the chemical potentials' range or fixes them. From its element at 0 K, whatever else that would form, it costs 0.12 eV less.", "At a charge of +1 the defect can capture an electron from the conduction-band bottom, which frees 1.09 eV. The atoms then move, by 1.9 amu^½ Å in mass-weighted distance, and give 0.15 eV to phonons, so the emission peaks at 0.94 eV. Of that relaxation, 0.04 eV is the correction for the cell's size, mostly for the ions' polarisation beyond it. The motion and its forces are only those within the cell. By the forces that set off that motion, the phonons' mean energy is 35 meV, and so the Huang–Rhys factor is 4.4. That makes the band 0.17 eV wide at half its height in the cold, and 0.22 eV at 300 K. The two states' parabolas cross 1.4 eV up, which is the classical barrier to capture without light. Any error in HSE06's gap passes into these energies. Stiff modes rule the phonons' mean energy, so the Huang–Rhys factor is a lower bound. This isn't the light of a transition within Mo's own d or f shells, which wasn't calculated. In our tests of an earlier version of this method in GaN, emission peaks were 0.15 to 0.9 eV too low, or 4 to 26% of its gap.", "Where Mo has a partly filled d or f shell, its levels are less sure, since r²SCAN misplaces such a shell. No run was made at a negative charge, since the search stops where PBEsol shows no level of the defect's own for more electrons, so such a state isn't ruled out. That near the valence-band top, and at so high a charge, (+3/+2) may not lie in the gap at all, given the error of the correction for the cell's size.", "With the Fermi level at the valence-band top, the formation energy is 4.99 eV at a charge of +6, 3.74 eV at +5 and 3.04 eV at +4. By these runs those charges are never stable, and in a larger cell the defect may not keep them.", "The size correction reaches 1.9 eV in the first supercell, so the energy at a charge of +3 is less sure. The level (+3/+2) lies inside r²SCAN's own valence band, and would leave the gap if it moved with that edge to HSE06's.", "The chemical potentials rest on energies at 0 K in r²SCAN, by our DFT code, of the elements, the host and any competing phases, each relaxed within its symmetry and searched for lower magnetic states in small cells. Those phases were picked from lists of known and predicted crystals by earlier calculations and learned potentials' estimates, so one may have been missed. Unmeasured cells that seem to be only the host with a little of the guest weren't counted."], "on HSE06": ["Our DFT code then relaxed the perfect cell and seven of the defect's structures in HSE06, on the same lattice. The perfect cell's atoms moved by up to 0.01 Å, which gained 0.00 eV, and the defect's structures were given the same moves beforehand. The valence-band top and the gap of 2.15 eV are HSE06's by our DFT code for the crystal's own cell, whose atoms were relaxed likewise, but on a k-mesh and with its symmetry kept. That hardly changed the gap.", "At each structure's end our DFT code searched for a lower electronic state, with the net spin free. The atoms were held in that search, so it can miss a state that is lower only once they have moved. For the states that count it found none more than 0.03 eV lower.", "With r²SCAN, VASP also relaxed the states that are stable or nearly so in a larger supercell, of 96 atoms whose images lie 14.2 Å apart, and corrected them likewise. That changed their energies by +0.05 eV at +3, +0.08 eV at +2, +0.06 eV at +1 and +0.04 eV at 0. HSE06 wasn't run in that cell, and its energies at those charges are given the same changes. Any other charge takes the change of the nearest one that was repeated.", "As the Fermi level rises through the gap, the defect's charge goes from +2 to +1, then 0. (+2/+1) lies 0.47 eV above the valence-band top and 1.68 eV below the conduction-band bottom. (+1/0) lies 1.08 eV above the valence-band top and 1.07 eV below the conduction-band bottom. No negative state was found to be stable in the gap.", "Counting from the valence-band top, the study from r²SCAN's energies, in the same gap, has (+3/+2) at 0.04 eV; (+2/+1) at 0.50 eV; (+1/0) at 1.06 eV.", "At a charge of +2, with two unpaired electrons and 74% of the atoms' spin on one Mo, it has 3 Al at 2.60 to 2.73 Å, 6 As at 2.75 to 2.92 Å and 1 In at 2.83 Å. At a charge of +1, with one unpaired electron and 72% of the atoms' spin on one Mo, it has 3 Al at 2.57 to 2.62 Å, 6 As at 2.81 to 2.93 Å and 1 In at 2.82 Å. At a charge of 0, it has 3 Al at 2.56 Å, 1 In at 2.75 Å and 6 As at 2.81 to 2.95 Å.", "The defect's own relaxation in HSE06 gained 0.02 eV at +6, 0.02 eV at +5, 0.01 eV at +4, 0.02 eV at +3, 0.01 eV at +2, 0.01 eV at +1 and 0.01 eV at 0.", "At a charge of 0 the defect can capture a hole from the valence-band top, which frees 1.08 eV. The atoms then move, by 2.0 amu^½ Å in mass-weighted distance, and give 0.17 eV to phonons, so the emission peaks at 0.91 eV. Of that relaxation, 0.04 eV is the correction for the cell's size, mostly for the ions' polarisation beyond it. The motion and its forces are only those within the cell. By the forces that set off that motion, the phonons' mean energy is 34 meV, and so the Huang–Rhys factor is 5.0. That makes the band 0.18 eV wide at half its height in the cold, and 0.24 eV at 300 K. The two states' parabolas cross 1.2 eV up, which is the classical barrier to capture without light. Any error in HSE06's gap passes into these energies. Stiff modes rule the phonons' mean energy, so the Huang–Rhys factor is a lower bound. This isn't the light of a transition within Mo's own d or f shells, which wasn't calculated. This hybrid's light, as it's calculated here, wasn't checked against measurement.", "Where Mo has a partly filled d or f shell, its levels are less sure, since its starting structures and spins come from semilocal functionals, and a hybrid too can misplace such a shell. No run was made at a negative charge, since the search stops where PBEsol shows no level of the defect's own for more electrons, so such a state isn't ruled out."], "on DD-RSH-CAM": ["Our DFT code then relaxed the perfect cell and seven of the defect's structures in DD-RSH-CAM, on the same lattice. The perfect cell's atoms hardly moved. The valence-band top and the gap of 2.26 eV are DD-RSH-CAM's by our DFT code for the crystal's own cell, whose atoms were relaxed likewise, but on a k-mesh and with its symmetry kept. That hardly changed the gap. DD-RSH-CAM's share of exact exchange falls from 100% at short range to 11% at long range, which is the inverse of the crystal's electronic permittivity, and is half way between at 0.4 Å.", "At each structure's end our DFT code searched for a lower electronic state, with the net spin free. The atoms were held in that search, so it can miss a state that is lower only once they have moved. For the states that count it found none more than 0.03 eV lower.", "With r²SCAN, VASP also relaxed the states that are stable or nearly so in a larger supercell, of 96 atoms whose images lie 14.2 Å apart, and corrected them likewise. That changed their energies by +0.05 eV at +3, +0.08 eV at +2, +0.06 eV at +1 and +0.04 eV at 0. DD-RSH-CAM wasn't run in that cell, and its energies at those charges are given the same changes. Any other charge takes the change of the nearest one that was repeated.", "As the Fermi level rises through the gap, the defect's charge goes from +3 to +2, then +1, then 0. (+3/+2) lies 0.10 eV above the valence-band top and 2.16 eV below the conduction-band bottom. (+2/+1) lies 0.57 eV above the valence-band top and 1.69 eV below the conduction-band bottom. (+1/0) lies 1.16 eV above the valence-band top and 1.09 eV below the conduction-band bottom. No negative state was found to be stable in the gap.", "Counting from the valence-band top, the study from r²SCAN's energies, in HSE06's gap of 2.2 eV, has (+3/+2) at 0.04 eV; (+2/+1) at 0.50 eV; (+1/0) at 1.06 eV. That puts (+3/+2) 2.11 eV, (+2/+1) 1.65 eV and (+1/0) 1.09 eV below HSE06's conduction-band bottom.", "At a charge of +3, with three unpaired electrons and 78% of the atoms' spin on one Mo, it has 3 Al at 2.74 Å, 6 As at 2.75 to 2.86 Å and 1 In at 2.87 Å. At a charge of +2, with two unpaired electrons and 77% of the atoms' spin on one Mo, it has 3 Al at 2.60 to 2.73 Å, 6 As at 2.75 to 2.92 Å and 1 In at 2.85 Å. At a charge of +1, with one unpaired electron and 75% of the atoms' spin on one Mo, it has 3 Al at 2.57 to 2.62 Å, 6 As at 2.81 to 2.93 Å and 1 In at 2.83 Å. At a charge of 0, it has 3 Al at 2.56 Å, 1 In at 2.76 Å and 6 As at 2.81 to 2.95 Å.", "The defect's own relaxation in DD-RSH-CAM gained 0.02 eV at +6, 0.01 eV at +5, 0.01 eV at +4, 0.02 eV at +3, 0.02 eV at +2, 0.01 eV at +1 and 0.01 eV at 0.", "At a charge of 0 the defect can capture a hole from the valence-band top, which frees 1.16 eV. The atoms then move, by 2.0 amu^½ Å in mass-weighted distance, and give 0.17 eV to phonons, so the emission peaks at 0.99 eV. Of that relaxation, 0.04 eV is the correction for the cell's size, mostly for the ions' polarisation beyond it. The motion and its forces are only those within the cell. By the forces that set off that motion, the phonons' mean energy is 34 meV, and so the Huang–Rhys factor is 4.9. That makes the band 0.18 eV wide at half its height in the cold, and 0.24 eV at 300 K. The two states' parabolas cross 1.5 eV up, which is the classical barrier to capture without light. Any error in DD-RSH-CAM's gap passes into these energies. Stiff modes rule the phonons' mean energy, so the Huang–Rhys factor is a lower bound. This isn't the light of a transition within Mo's own d or f shells, which wasn't calculated. This hybrid's light, as it's calculated here, wasn't checked against measurement.", "Where Mo has a partly filled d or f shell, its levels are less sure, since its starting structures and spins come from semilocal functionals, and a hybrid too can misplace such a shell. No run was made at a negative charge, since the search stops where PBEsol shows no level of the defect's own for more electrons, so such a state isn't ruled out. That near the valence-band top, and at so high a charge, (+3/+2) may not lie in the gap at all, given the error of the correction for the cell's size."]}, "run_times": ["HSE06 single point, with a search for lower states, in our DFT code, 2 runs (48 to 49 atoms): 124 to 264 s each on 8 vCPUs (AMD EPYC).", "HSE06 relaxation, with a search for lower states, in our DFT code, 8 runs (48 to 49 atoms): 80 to 547 s each on 8 vCPUs (AMD EPYC, Intel Xeon).", "HSE06 band edges of the host in our DFT code, 2 runs (8 atoms): 7 to 12 s each on 16 vCPUs (AMD EPYC).", "HSE06 relaxation of the host's own cell in our DFT code (8 atoms): 13 s on 8 vCPUs (AMD EPYC).", "DD-RSH-CAM single point, with a search for lower states, in our DFT code, 2 runs (48 to 49 atoms): 121 to 356 s each on 8 vCPUs (AMD EPYC).", "DD-RSH-CAM relaxation, with a search for lower states, in our DFT code, 8 runs (48 to 49 atoms): 56 to 701 s each on 8 vCPUs (AMD EPYC, Intel Xeon).", "DD-RSH-CAM band edges of the host in our DFT code, 2 runs (8 atoms): 8 to 15 s each on 16 vCPUs (AMD EPYC).", "DD-RSH-CAM relaxation of the host's own cell in our DFT code (8 atoms): 19 s on 8 vCPUs (AMD EPYC).", "HSE06 single point of a reference in our DFT code (1 atoms): 11 s on 8 vCPUs (AMD EPYC).", "r²SCAN single point, with a search for lower states, in our DFT code, 5 runs (48 to 49 atoms): 49 to 109 s each on 8 vCPUs (AMD EPYC, Intel Xeon).", "r²SCAN single point of a reference in our DFT code (1 atoms): 4 s on 8 vCPUs (AMD EPYC).", "G₀W₀ of the host in our DFT code (8 atoms): 15 s on 16 vCPUs (AMD EPYC).", "G₀W₀ of a doped supercell in our DFT code (49 atoms): 73 s on 16 vCPUs (Intel Xeon)."]}